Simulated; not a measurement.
{"formula": "K2Sr2PuO6", "space_group": "C2/m", "property": "magnetic ground state among collinear orders", "method": {"name": "r²SCAN+U (U = 1 eV on Pu)", "program": "dft", "known_error": "Our tests don't give its error for the magnetic order of a compound of Np or Pu, and it can choose the wrong order, or give one to a crystal that really has none."}, "notes": ["The moments are spins alone, and a site's is that within a sphere whose radius is about 0.4 of its atom's shortest bond.", "A label such as O1 counts that element's sites, in the structure's order.", "The values with spin–orbit coupling rest on a further run, with no atom moved and the spins started along c. All the others leave it out. A small change in an actinide's spin doesn't show that the coupling matters little.", "The moments on plutonium are the spins alone, without the orbital moment, which opposes the spin and is usually as large or larger. The real moments on plutonium, and their order, may be quite different, or they may vanish."], "caution": "Some of these results are doubtful; see the notes after them.", "structure": {"cell": {"a": 6.31, "b": 10.591, "c": 6.541, "beta": 107.58}, "sites": [["K", "4g", 0, 0.168, 0], ["Sr", "4h", 0, 0.3369, 0.5], ["Pu", "2c", 0, 0, 0.5], ["O", "4i", 0.2133, 0, 0.3165], ["O", "8j", 0.1966, 0.1459, 0.6795]], "relaxed_in": "r²SCAN+U (U = 1 eV on Pu)", "starting_structure": "a calculated one from the Alexandria database"}, "values": {"magnetic_order": "ferromagnetic", "kind_of_order_is_decided_in_this_method": false, "net_moment_μB_per_formula_unit": 2.0, "magnetisation_T": 0.11, "site_moments_μB": {"Pu": 2.15, "O1": -0.1, "O2": -0.08}, "with_spin_orbit": {"sizes_of_spin_moments_μB": {"Pu": 1.96}, "net_spin_moment_μB_per_formula_unit": 1.88}, "without_it_on_the_same_k_points": {"sizes_of_spin_moments_μB": {"Pu": 2.15}, "net_spin_moment_μB_per_formula_unit": 2.0}, "list_of_orders": [{"order": "parallel spins", "energy_meV_per_magnetic_atom": 0}, {"order": "spins opposed in none of the Pu–Pu pairs at 6.16 Å and all at 6.54 Å", "energy_meV_per_magnetic_atom": 0.1}, {"order": "spins opposed in half of the Pu–Pu pairs at 6.16 Å and none at 6.54 Å", "energy_meV_per_magnetic_atom": 0.5}, {"order": "spins opposed in half of the Pu–Pu pairs at 6.16 Å and all at 6.54 Å", "energy_meV_per_magnetic_atom": 0.5}, {"order": "spins opposed in all of the Pu–Pu pairs at 6.16 Å and none at 6.54 Å", "energy_meV_per_magnetic_atom": 0.9}]}, "ground_state": {"method": "r²SCAN+U", "program": "dft", "energy_above_hull_meV_per_atom": 48}, "notes_on_the_results": {"notes": ["By their coarse meshes of k-points, the list's energies can be several meV off.", "The magnetic order is undecided, since the lowest states are too close to rank with confidence. One of them has opposed spins and no net moment, and the values are for another.", "This is the lowest state found from seven collinear starts. The list's distances and energies, per Pu, are from rougher runs with fewer k-points, on the structure relaxed from parallel spins. With the full k-points, and relaxed only where that promised a gain, the best other state lies 0.1 meV per Pu higher. In the rougher runs, an opposed order at +0.5 meV per Pu has a gap in r²SCAN+U that is 0.10 eV wider than parallel spins'. The list leaves out further states, from +1.0 up.", "The electrons with a U may settle in several states, and this is the lowest that a search found in this cell."]}}